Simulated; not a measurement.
{"formula": "Ca2Sn", "space_group": "Pnma", "property": "point defect", "of": {"defect": "In on Sn's site"}, "method": {"name": "r²SCAN supercell at one k-point, searched from several starting structures in PBEsol, corrected for its size, and set against HSE06's band edges", "program": "VASP 6.6.1, with our DFT code for the band edges and the permittivity, and pydefect 0.10.1 for the correction", "known_error": "Twenty-four acceptors' levels were 0.26 eV from measured ones on average, and mostly too deep; formation energies were 0.5 eV off for Schottky and Frenkel pairs, nearly all in halides, and a like calculation of neutral oxygen vacancies was 0.8 eV off."}, "notes": ["Charges from +1 to −1 were calculated, in a supercell of 48 atoms whose images lie 12.4 Å apart. There, at one mean-value k-point, away from Γ, VASP relaxed eight defect structures with PBEsol, and then, with r²SCAN, the best at each charge that the defect held. A relaxation stops, often at its first step in the second functional, once it is predicted to gain under 4 meV more in the first or 8 meV in the second, and that gain is counted. One that runs out of steps may have up to 50 meV left. The size correction (after Kumagai and Oba) uses a static permittivity of 22 to 26 by axis, from our DFT code's perturbation theory with r²SCAN. That functional gives this crystal a direct gap of only 0.31 eV, so the permittivity is a rough one, from a coarse k-mesh that avoids the points of high symmetry."], "caution": "Some of these results are doubtful; see the notes after them.", "structure": {"cell": {"a": 7.926, "b": 5.067, "c": 9.532}, "sites": [["Ca", "4c", 0.0216, 0.25, 0.1839], ["Ca", "4c", 0.1574, 0.25, 0.5715], ["Sn", "4c", 0.2508, 0.25, 0.8921]], "relaxed_in": "r²SCAN", "starting_structure": "a calculated one from the Materials Project"}, "values": {"host_band_gap_eV": 0.39, "stable_charges": [0, -1], "transition_levels": [{"charges": "0/-1", "above_valence_band_eV": 0.09, "below_conduction_band_eV": 0.31, "kind": "probably a shallow acceptor"}], "formation_energy_with_fermi_level_at_valence_band_top_eV": {"0": 0.2, "-1": 0.29}, "formation_energy_with_fermi_level_in_mid_gap_eV": 0.09, "growth_for_these_energies": {"favours_the_defect": "most", "chemical_potentials_from_elements_at_0_K_eV": {"In": -0.96, "Sn": -1.86}, "in_equilibrium_with": ["solid Ca₂In from the Materials Project"]}, "unpaired_electrons": {"0": 1, "-1": 0}}, "ground_state": {"method": "r²SCAN", "program": "our DFT code", "energy_above_hull_meV_per_atom": 0, "magnetic_order": "none"}, "notes_on_the_results": {"notes": ["Aligned by the mean electrostatic potential, HSE06's valence-band top lies 0.03 eV below r²SCAN's, and its conduction-band bottom 0.04 eV above r²SCAN's, whose gap is 0.32 eV with the supercell's settings. These values leave out spin–orbit coupling, which hardly changes the ground state's gap. Unless it is said below, a deep level stays put while those edges move, so its depth changes by that edge's shift.", "At a charge of 0 the hole has a wide orbital made of the band's own states, so that hole's energy is counted from the valence-band top, and moves with it from r²SCAN to HSE06.", "At a charge of −1, it has 9 Ca at 3.12 to 3.70 Å, where Sn had 9 Ca at 3.14 to 3.69 Å. At a charge of 0, with one unpaired electron, it has 9 Ca at 3.12 to 3.71 Å, where Sn had 9 Ca at 3.14 to 3.69 Å.", "Not every starting structure settled in the search for a distortion that traps a hole at a charge of −1, so a lower state at a charge of 0 may have been missed.", "With the Fermi level less than 0.10 eV below the conduction-band bottom its energy is below zero, so it would form until it had pushed the Fermi level back.", "The level (0/−1) is probably shallow, since nearly all of its depth is the correction for the cell's size. Only the nearest neighbours are listed, so longer bonds may be left out.", "The remaining notes are on the crystal's structure and ground state.", "In r²SCAN, a gap as narrow as this crystal's is often half the real one, or less."]}, "run_times": {"this_property": ["Our DFT code, r²SCAN single point (12 atoms, 45 k-points): 11 s on 4 vCPUs (AMD EPYC).", "Our DFT code, HSE06 single point with band energies (12 atoms, 54 k-points, bands at 3 k-points): 4.5 min on 16 vCPUs (AMD EPYC).", "Our DFT code, r²SCAN single point with band energies (12 atoms, 54 k-points, bands at 4 k-points): 12 s on 4 vCPUs (AMD EPYC).", "Our DFT code, r²SCAN DFPT permittivity and Born charges with their ground state (12 atoms, 45 k-points): 3.5 min on 16 vCPUs (AMD EPYC).", "Our DFT code, r²SCAN DFPT Γ-point phonons with their ground state (12 atoms, 45 k-points): 17 min on 16 vCPUs (AMD EPYC).", "pydefect, finite-size charge corrections, 7 runs: 2 s each on 4 vCPUs (AMD EPYC), summing to 14 s.", "Its runs, timed or not, include those on the perfect crystal, and any on an element, but not those behind its hull of competing phases."]}}